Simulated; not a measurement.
{"formula": "Sc4CCl6", "space_group": "Pbam", "property": "relaxed structure and formation energy", "method": {"name": "r²SCAN", "program": "dft", "known_error": "On oxides and halides in our tests, it missed measured formation enthalpies by 0.07 eV per atom and volumes by 1% on average. Its competing phases and elements may have used any of our builds. Put on one zero, their energies agreed within 0.13 meV per atom in nine of ten, but about one magnetic run in fifty ended in another state."}, "notes": ["A learned potential took the relaxation's first steps, and DFT finished it. No distortion of lower symmetry was looked for, except any that an order of spins or orbitals brings, so the crystal may be unstable against one.", "The hull is built from a list of measured and predicted phases of these elements, in the same method. Most of those were relaxed by a learned potential and then loosely by DFT, which in a few left the potential's cell as it was.", "In our tests the cohesive energies of 22 transition metals missed by 0.4 eV per atom on average, and a compound carries its elements' errors in proportion.", "The states at the Fermi level are averaged over about 0.1 eV.", "A label such as Sc1 counts that element's sites, in the structure's order.", "The formation energy is relative to hcp Sc (ferromagnetic in r²SCAN, unlike the real metal; the moments lower that metal by about 40 meV per Sc atom), graphite and Cl₂ molecules.", "Our list of phases has no other structure of this formula, so none was compared."], "values": {"formation_energy_eV_per_atom": -2.098, "energy_above_hull_meV_per_atom": 0, "cohesive_energy_eV_per_atom": 4.96, "band_gap_eV": 0.0, "states_at_fermi_level_per_eV_per_atom": 0.36, "unenhanced_sommerfeld_coefficient_mJ_per_K2_per_mol_of_atoms": 0.84, "density_g_per_cm3": 2.67, "volume_Å3_per_atom": 22.84, "magnetic_order": "none", "dimensions_of_bonding": 3, "is_polar": false, "nearest_neighbours_Å": {"Sc–C": 2.26, "Sc–Cl": 2.55}, "neighbours": {"Sc1": "1 C at 2.26 Å, 5 Cl (4 at 2.55 and 1 at 2.70 Å) and 4 Sc at 3.25 Å [ScCCl₅ octahedron, angles 83 to 97°]", "Sc2": "2 C at 2.34 Å, 4 Cl (2 at 2.57 and 2 at 2.63 Å) and 5 Sc (1 at 3.07 and 4 at 3.25 Å) [ScC₂Cl₄ octahedron, angles 84 to 98°]", "C": "6 Sc (2 at 2.26 and 4 at 2.34 Å)", "Cl1": "3 Sc (2 at 2.63 and 1 at 2.70 Å)", "Cl2": "3 Sc (2 at 2.55 and 1 at 2.57 Å)", "Cl3": "3 Sc (2 at 2.55 and 1 at 2.57 Å)"}, "lowest_mixture_of_other_formulas": [{"formula": "Sc7C2Cl10", "space_group": "C2/m", "share_of_atoms": 0.576, "formation_energy_eV_per_atom": -2.056, "structure_is_from": "the Materials Project"}, {"formula": "Sc5CCl8", "space_group": "C2/m", "share_of_atoms": 0.424, "formation_energy_eV_per_atom": -2.125, "structure_is_from": "the Materials Project"}], "energy_above_that_mixture_meV_per_atom": -13}, "structure": {"cell": {"a": 11.87, "b": 11.988, "c": 3.531}, "sites": [["Sc", "4g", 0.1309, 0.1367, 0], ["Sc", "4h", 0.0938, 0.9119, 0.5], ["C", "2a", 0, 0, 0], ["Cl", "4g", 0.213, 0.8005, 0], ["Cl", "4h", 0.0369, 0.2589, 0.5], ["Cl", "4h", 0.2409, 0.5503, 0.5]], "relaxed_in": "r²SCAN", "before_relaxation": {"source": "a guess, made by putting other elements into another crystal's structure, and relaxing or resizing it with learned potentials", "space_group": "Pbam", "cell": {"a": 11.747, "b": 12.154, "c": 3.522}, "sites": [["Sc", "4g", 0.1227, 0.1433, 0], ["Sc", "4h", 0.1019, 0.9183, 0.5], ["C", "2a", 0, 0, 0], ["Cl", "4g", 0.2304, 0.8174, 0], ["Cl", "4h", 0.0199, 0.258, 0.5], ["Cl", "4h", 0.2419, 0.5669, 0.5]]}}, "notes_on_the_results": {"notes": ["Through its 1 C and 5 Cl, Sc1 shares edges with 6 Sc, and corners with 3 Sc (Sc–C/Cl–Sc 138 to 180°). Through its 2 C and 4 Cl, Sc2 shares edges with 7 Sc, and corners with 4 Sc (Sc–C/Cl–Sc 138 to 180°).", "No lower state came from starting with parallel or opposed spins."]}, "run_times": {"relaxation_and_ground_state": ["The learned potential PET-MAD, first guess at the structure, which DFT may not use (22 atoms): 11 s on 4 vCPUs (Intel Xeon).", "r²SCAN single point, 3 runs (22 atoms): from 13 s (40 k-points, light settings) to 25 s (24 k-points, spin-polarised) on 4 vCPUs, summing to 51 s.", "r²SCAN single point, 8 runs (spin-polarised, light settings): from 9 s (22 atoms, 40 k-points) to 21 s (44 atoms, 24 k-points) on 16 vCPUs (AMD EPYC), summing to 1.7 min.", "r²SCAN relaxation, 3 runs (22 atoms): from 24 s (108 k-points, 6 steps) to 46 s (96 k-points, 9 steps) on 16 vCPUs (AMD EPYC), summing to 94 s.", "r²SCAN single point with band energies (22 atoms, 108 k-points, bands at 107 k-points): 26 s on 16 vCPUs (AMD EPYC).", "Together these used 63 vCPU-minutes."]}}